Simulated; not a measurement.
{"series": "CH2NC(CH3)NC* + O* → CHNC(CH3)NC* + OH*, on the clean faces of conductors", "what_changes": "the face", "about": "These values are gathered from the members' own records, and the series may have further members that aren't given here. A pair of members is compared in the methods that have both. The methods disagree on it if two put it in opposite orders, each by more than any stated margin, and it's otherwise too close to tell if one is within that margin. Signs are counted likewise. A percentage is null where the mean size is within the margin. Agreement between methods doesn't show that they're right.", "quantities": [{"quantity": "the reaction's energy, in eV", "methods_and_checks": ["Plane-wave PAW DFT. rev-vdW-DF2 made the structures and vibrations, from starts that learned potentials proposed, and r²SCAN+rVV10, optB88-vdW and RPBE are single points on those structures. optB88-vdW is close kin to rev-vdW-DF2, so their agreement shows little, and RPBE has no dispersion, so it binds large fragments too weakly. A star marks what is adsorbed. Each fragment is alone in its cell on a clean face, where a film that grows is crowded and rough. Energies are electronic, with no zero-point energy unless they say so. Against 9 binding energies of H, O and small molecules on Ru, Rh and Ir, derived from measurements, the mean absolute error was 0.33 eV (29% of the mean size) in rev-vdW-DF2, 0.49 (43%) in r²SCAN+rVV10, 0.33 (29%) in optB88-vdW and 0.29 (25%) in RPBE. In rev-vdW-DF2, all of them were too strong. RPBE's error is mostly that of NH₃ and two alkanes, which it binds too weakly or not at all. In rev-vdW-DF2, 7 differences between them of over 0.2 eV (0.61 on average) were 25% off, and 100% had the right sign. So rev-vdW-DF2 missed our pass mark (0.2 eV and 25%, with differences under 50% off and 85% right in sign). Trends between faces are barely tested. No measured case had a halogen, a precursor or a large ligand, or was on Mo or a compound."], "members": [{"member": "Co(0001)", "rev-vdW-DF2": 0.07, "r²SCAN+rVV10": 0.14, "optB88-vdW": 0.08, "RPBE": -0.01}, {"member": "Ir(111)", "rev-vdW-DF2": 0.1, "r²SCAN+rVV10": 0.1, "optB88-vdW": 0.15, "RPBE": 0.09}, {"member": "Ni(111)", "rev-vdW-DF2": 0.04, "r²SCAN+rVV10": -0.2, "optB88-vdW": 0.12, "RPBE": 0.12}, {"member": "Rh(111)", "rev-vdW-DF2": -0.01, "r²SCAN+rVV10": -0.06, "optB88-vdW": 0.06, "RPBE": 0.11}, {"member": "Ru(0001)", "rev-vdW-DF2": 0.37, "r²SCAN+rVV10": 0.44, "optB88-vdW": 0.44, "RPBE": 0.42}, {"member": "Ru(10-15)", "rev-vdW-DF2": 0.19, "r²SCAN+rVV10": 0.14, "optB88-vdW": 0.31, "RPBE": 0.36}], "agreement": {"margin": 0.05, "all methods but RPBE": {"on_each_member's_sign": {"agree": 4, "disagree": 2}, "on_each_pair's_order": {"agree": 8, "disagree": 1, "too_close_to_tell": 6}}, "all methods": {"on_each_member's_sign": {"agree": 3, "disagree": 2, "too_close_to_tell": 1}, "on_each_pair's_order": {"agree": 7, "disagree": 3, "too_close_to_tell": 5}}, "r²SCAN+rVV10 against rev-vdW-DF2": {"on_each_member's_sign": {"agree": 4, "disagree": 0, "too_close_to_tell": 2}, "on_each_pair's_order": {"agree": 10, "disagree": 0, "too_close_to_tell": 5}, "mean_difference": -0.0333, "mean_absolute_difference_as_percent_of_the_mean_size": 61.5, "mean_absolute_difference_in_changes_between_members_as_percent_of_their_mean_size": 82.4}, "optB88-vdW against rev-vdW-DF2": {"on_each_member's_sign": {"agree": 4, "disagree": 0, "too_close_to_tell": 2}, "on_each_pair's_order": {"agree": 10, "disagree": 0, "too_close_to_tell": 5}, "mean_difference": 0.0667, "mean_absolute_difference_as_percent_of_the_mean_size": 51.3, "mean_absolute_difference_in_changes_between_members_as_percent_of_their_mean_size": 26.9}, "RPBE against rev-vdW-DF2": {"on_each_member's_sign": {"agree": 3, "disagree": 0, "too_close_to_tell": 3}, "on_each_pair's_order": {"agree": 9, "disagree": 1, "too_close_to_tell": 5}, "mean_difference": 0.055, "mean_absolute_difference_as_percent_of_the_mean_size": 65.4, "mean_absolute_difference_in_changes_between_members_as_percent_of_their_mean_size": 70.2}}}, {"quantity": "the barrier, as the rise from the reactants to the highest of them, the top and the products, in eV", "methods_and_checks": ["Plane-wave PAW DFT. rev-vdW-DF2 made the structures and vibrations, from starts that learned potentials proposed, and r²SCAN+rVV10, optB88-vdW and RPBE are single points on those structures. optB88-vdW is close kin to rev-vdW-DF2, so their agreement shows little, and RPBE has no dispersion, so it binds large fragments too weakly. A star marks what is adsorbed. Each fragment is alone in its cell on a clean face, where a film that grows is crowded and rough. Energies are electronic, with no zero-point energy unless they say so. Against 15 barriers of small molecules on Ru, Rh, Ir and NiAl, derived from measurements (three are those of functionals that match molecular beams, one of them RPBE), the mean absolute error was 0.41 eV (46% of the mean size) in rev-vdW-DF2, 0.50 (55%) in r²SCAN+rVV10, 0.35 (39%) in optB88-vdW and 0.16 (18%) in RPBE. On average rev-vdW-DF2 put the 7 from the gas 0.56 eV (77%) too low, the 5 splittings on the surface 0.29 eV (31%) too low and the 3 recombinations 0.28 eV (22%) too high. In rev-vdW-DF2, 29 differences between them of over 0.2 eV (0.87 on average) were 58% off, and 86% had the right sign. So rev-vdW-DF2 missed our pass mark (0.2 eV and 25%, with differences under 50% off and 85% right in sign). RPBE met it. Trends between faces are barely tested. No measured case had a halogen, a precursor or a large ligand, or was on Mo or a silicide."], "members": [{"member": "Co(0001)", "note": "The top changes the cell's moment by -1.8 μB in rev-vdW-DF2, but by +0.4 in r²SCAN+rVV10, so their magnetic states may differ.", "rev-vdW-DF2": 1.03, "r²SCAN+rVV10": 1.0, "optB88-vdW": 1.08, "RPBE": 1.04}, {"member": "Ir(111)", "rev-vdW-DF2": 0.99, "r²SCAN+rVV10": 1.08, "optB88-vdW": 1.05, "RPBE": 1.05}, {"member": "Ni(111)", "rev-vdW-DF2": 1.18, "r²SCAN+rVV10": 1.0, "optB88-vdW": 1.28, "RPBE": 1.31}, {"member": "Rh(111)", "rev-vdW-DF2": 1.03, "r²SCAN+rVV10": 1.12, "optB88-vdW": 1.09, "RPBE": 1.1}, {"member": "Ru(0001)", "rev-vdW-DF2": 1.3, "r²SCAN+rVV10": 1.45, "optB88-vdW": 1.34, "RPBE": 1.3}, {"member": "Ru(10-15)", "rev-vdW-DF2": 1.69, "r²SCAN+rVV10": 1.74, "optB88-vdW": 1.81, "RPBE": 1.78}], "agreement": {"margin": 0.05, "all methods but RPBE": {"on_each_member's_sign": {"agree": 6, "disagree": 0}, "on_each_pair's_order": {"agree": 9, "disagree": 2, "too_close_to_tell": 4}}, "all methods": {"on_each_member's_sign": {"agree": 6, "disagree": 0}, "on_each_pair's_order": {"agree": 8, "disagree": 2, "too_close_to_tell": 5}}, "r²SCAN+rVV10 against rev-vdW-DF2": {"on_each_member's_sign": {"agree": 6, "disagree": 0}, "on_each_pair's_order": {"agree": 9, "disagree": 2, "too_close_to_tell": 4}, "mean_difference": 0.0283, "mean_absolute_difference_as_percent_of_the_mean_size": 8.2, "mean_absolute_difference_in_changes_between_members_as_percent_of_their_mean_size": 46.0}, "optB88-vdW against rev-vdW-DF2": {"on_each_member's_sign": {"agree": 6, "disagree": 0}, "on_each_pair's_order": {"agree": 12, "disagree": 0, "too_close_to_tell": 3}, "mean_difference": 0.0717, "mean_absolute_difference_as_percent_of_the_mean_size": 6.0, "mean_absolute_difference_in_changes_between_members_as_percent_of_their_mean_size": 12.3}, "RPBE against rev-vdW-DF2": {"on_each_member's_sign": {"agree": 6, "disagree": 0}, "on_each_pair's_order": {"agree": 11, "disagree": 0, "too_close_to_tell": 4}, "mean_difference": 0.06, "mean_absolute_difference_as_percent_of_the_mean_size": 5.0, "mean_absolute_difference_in_changes_between_members_as_percent_of_their_mean_size": 20.2}}}]}